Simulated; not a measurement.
{"formula": "Cu2MoS4", "space_group": "P-42m", "property": "phonon spectrum", "method": {"name": "harmonic phonons by finite displacements in r²SCAN+rVV10", "program": "The DFT code for the forces and phonopy 4.13 for the interpolation, with our own scripts for the force constants and sums", "known_error": "In our tests of r²SCAN on insulators without moments, the highest optical frequency at Γ, without any longitudinal shift, was typically 1.3% from the measured one (91 crystals) and the entropy at 298 K 1.2% (62), with nine in ten within about 6 and 4%, but one soft polar mode was 30% too low."}, "notes": ["The force constants are from frozen waves at 6 distinct wavevectors, on a superlattice that is at least 10 Å across.", "The LO–TO splitting is from Born charges and ε∞ found by perturbation theory with r²SCAN.", "The optical frequencies at Γ are without the shift of the longitudinal modes.", "The sums over the modes are given whether or not the crystal survives to each temperature, and leave out anharmonicity and thermal expansion.", "An instability between the calculated wavevectors could be missed, as could a weak one to a uniform strain.", "The Debye temperature is that of a Debye spectrum with the same mean frequency, and can lie far from the usual one, which rests on the sound waves.", "The dispersion's lines are in the reciprocal axes of the conventional cell, and run from Γ up to the wave that doubles the primitive cell. A point with * is interpolated, which is least sure for the lowest branches, and can make a real mode imaginary. At ζ = 0 the longitudinal modes have their shift for that direction.", "The remaining notes are on the crystal's structure and ground state.", "r²SCAN+rVV10 puts Cu's and Ag's filled d levels too high, so such a compound's gap is typically 0.6 to 1.1 eV too narrow, and can close."], "caution": "Some of these results are doubtful; see the notes after them.", "values": {"has_imaginary_modes": false, "highest_frequency_cm-1": 471, "optical_frequencies_at_gamma_cm-1": [98, 107, 107, 117, 204, 204, 217, 223, 223, 234, 261, 280, 280, 305, 443, 454, 458, 458], "highest_longitudinal_frequency_at_gamma_cm-1": 471, "frequencies_at_zone_boundary_cm-1": {"Z": [32, 32, 56, 102, 106, 106, 123, 202, 202, 222, 222, 222, 226, 266, 280, 280, 300, 441, 455, 455, 463], "R": [47, 66, 66, 87, 94, 132, 156, 174, 203, 219, 222, 222, 231, 265, 282, 288, 296, 442, 459, 460, 461], "X": [48, 49, 66, 82, 97, 129, 154, 179, 204, 215, 224, 228, 232, 261, 279, 292, 295, 442, 455, 455, 467], "M": [50, 70, 74, 74, 146, 146, 146, 173, 174, 214, 228, 234, 234, 258, 280, 295, 295, 441, 461, 461, 462], "A": [52, 61, 61, 74, 148, 149, 149, 165, 174, 222, 226, 230, 230, 261, 278, 300, 300, 443, 462, 462, 466]}, "dispersion_cm-1": {"(ζ, 0, 0)": {"ζ = 0": [0, 0, 0, 98, 107, 107, 117, 204, 204, 217, 223, 223, 234, 261, 280, 280, 305, 443, 454, 458, 471], "ζ = 1/8*": [12, 18, 42, 95, 101, 109, 121, 204, 205, 216, 221, 225, 234, 261, 280, 282, 304, 443, 454, 458, 470], "ζ = 1/4*": [24, 35, 76, 84, 94, 118, 126, 203, 204, 215, 217, 228, 233, 261, 280, 285, 302, 443, 454, 457, 469], "ζ = 3/8*": [37, 48, 72, 87, 93, 128, 137, 191, 204, 215, 220, 231, 231, 261, 280, 289, 298, 442, 454, 456, 467], "ζ = 1/2": [48, 49, 66, 82, 97, 129, 154, 179, 204, 215, 224, 228, 232, 261, 279, 292, 295, 442, 455, 455, 467]}, "(ζ, ζ, 0)": {"ζ = 0": [0, 0, 0, 98, 107, 107, 117, 204, 204, 217, 223, 223, 234, 261, 280, 280, 305, 443, 454, 458, 471], "ζ = 1/8*": [19, 39, 50, 93, 101, 106, 125, 204, 205, 214, 222, 223, 235, 261, 280, 283, 303, 443, 454, 458, 469], "ζ = 1/4*": [39, 64, 84, 85, 102, 108, 136, 199, 201, 212, 219, 227, 236, 260, 280, 288, 299, 442, 455, 459, 466], "ζ = 3/8*": [58, 58, 77, 81, 129, 130, 144, 185, 186, 214, 223, 232, 236, 259, 280, 293, 296, 442, 458, 460, 463], "ζ = 1/2": [50, 70, 74, 74, 146, 146, 146, 173, 174, 214, 228, 234, 234, 258, 280, 295, 295, 441, 461, 461, 462]}, "(0, 0, ζ)": {"ζ = 0": [0, 0, 0, 98, 107, 107, 119, 204, 204, 217, 223, 223, 234, 261, 280, 280, 305, 443, 458, 458, 461], "ζ = 1/8*": [12, 12, 21, 99, 107, 107, 119, 204, 204, 218, 223, 223, 234, 262, 280, 280, 305, 443, 458, 458, 462], "ζ = 1/4*": [23, 23, 40, 100, 107, 107, 121, 203, 203, 219, 222, 222, 231, 263, 280, 280, 303, 442, 456, 456, 462], "ζ = 3/8*": [30, 30, 52, 102, 106, 106, 122, 202, 202, 220, 222, 222, 228, 265, 280, 280, 301, 441, 455, 455, 463], "ζ = 1/2": [32, 32, 56, 102, 106, 106, 123, 202, 202, 222, 222, 222, 226, 266, 280, 280, 300, 441, 455, 455, 463]}}, "density_of_states": {"bin_width_cm-1": 25, "percent_of_modes": [0, 4, 9, 9, 4, 7, 1, 4, 15, 8, 5, 13, 1, 0, 0, 0, 0, 5, 14]}, "mean_frequency_cm-1": 232, "mean_frequency_by_element_cm-1": {"Cu": 149, "Mo": 244, "S": 270}, "debye_temperature_of_the_mean_frequency_K": 444, "widest_gap_cm-1": 136, "branch_groups": [{"branches": 7, "range_cm-1": [0, 156], "kinetic_energy_percent": {"Cu": 47, "S": 33, "Mo": 20}}, {"branches": 6, "range_cm-1": [165, 237], "kinetic_energy_percent": {"S": 55, "Cu": 36}}, {"branches": 1, "range_cm-1": [258, 266], "kinetic_energy_percent": {"S": 79, "Cu": 21}}, {"branches": 3, "range_cm-1": [278, 305], "kinetic_energy_percent": {"S": 87}}, {"branches": 1, "range_cm-1": [441, 443], "kinetic_energy_percent": {"S": 99}}, {"branches": 3, "range_cm-1": [454, 471], "kinetic_energy_percent": {"S": 66, "Mo": 32}}], "zero_point_energy_meV_per_atom": 43.1, "vibrational_free_energy_meV_per_atom": {"50 K": 42, "100 K": 39, "200 K": 23, "298 K": -2, "600 K": -120, "1000 K": -335}, "vibrational_entropy_J_per_K_mol_atoms": {"50 K": 3.3, "100 K": 9.4, "200 K": 20.5, "298 K": 28.8, "600 K": 45.1, "1000 K": 57.5}, "isochoric_heat_capacity_J_per_K_mol_atoms": {"50 K": 5.7, "100 K": 12.3, "200 K": 19.3, "298 K": 22.0, "600 K": 24.1, "1000 K": 24.6}, "isochoric_specific_heat_at_298_K_J_per_g_K": 0.438, "mean_on_site_force_constant_N_per_m": {"Cu": 107, "Mo": 482, "S": 167}, "rms_displacement_along_one_axis_at_298_K_Å": {"Cu": 0.123, "Mo": 0.094, "S": 0.115}, "rms_displacement_along_one_axis_at_0_K_Å": {"Cu": 0.05, "Mo": 0.037, "S": 0.054}, "rms_displacement_by_axis_at_298_K_Å": {"Cu": {"c": 0.149, "perpendicular to c": 0.108}, "Mo": {"c": 0.118, "perpendicular to c": 0.079}, "S": {"c": 0.129, "perpendicular to c": 0.108}}}, "structure": {"cell": {"a": 5.36, "c": 5.166}, "sites": [["Cu", "2e", 0.5, 0, 0], ["Mo", "1a", 0, 0, 0], ["S", "4n", 0.2404, 0.2404, 0.2494]], "relaxed_in": "r²SCAN+rVV10", "starting_structure": "a calculated one from the Alexandria database"}, "ground_state": {"method": "r²SCAN+rVV10", "program": "dft", "energy_above_hull_meV_per_atom": 75, "magnetic_order": "none"}, "notes_on_the_results": {"notes": ["The zone's boundary is listed only where a wave doubles the cell. The softest mode there has 40% of its kinetic energy on Cu, 35% on S and 26% on Mo, and moves the atoms mostly perpendicular to c.", "The displacements are rough, since they rest on long waves that slide layers, chains or molecules past one another.", "The remaining notes are on the crystal's structure and ground state.", "Another structure of this formula, one built by analogy with a form of Cu₂WS₄, in space group I-42m, lies 7 meV per atom below the crystal."]}, "run_times": {"this_property": ["r²SCAN+rVV10 single point, 9 runs (7 atoms, 192 k-points): 12 to 23 s each on 4 vCPUs (AMD EPYC), summing to 2.9 min.", "r²SCAN+rVV10 single point, 24 runs (14 atoms, 96 k-points): 9 to 15 s each on 16 vCPUs (AMD EPYC), summing to 5.0 min.", "r²SCAN DFPT permittivity and Born charges with their ground state (7 atoms, 96 k-points, further k-points of its own for the field's response): 29 s on 4 vCPUs (AMD EPYC).", "phonopy, phonon spectrum and thermal properties from given force constants (7 atoms): 2 s on 4 vCPUs (AMD EPYC).", "phonopy, phonon density of states from given force constants (7 atoms): 2 s on 4 vCPUs (AMD EPYC).", "phonopy, phonon dispersion from given force constants (7 atoms): 2 s on 4 vCPUs (AMD EPYC).", "Together these used 94 vCPU-minutes."]}}